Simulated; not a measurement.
{"formula": "TaV2Ru", "space_group": "F-43m", "property": "magnetic ground state among collinear orders", "method": {"name": "r²SCAN", "program": "dft", "known_error": "On metals of V to Ni other than oxides and halides in our tests, it told rightly whether a magnet has a net moment or is an antiferromagnet in 82 of 96, made strong magnets' net moments 14% too large on average, and gave moments to 13 of 22 that have no magnetic order. Its competing phases and elements may have used any of our builds. Put on one zero, their energies agreed within 0.13 meV per atom in nine of ten, but about one magnetic run in fifty ended in another state."}, "notes": ["The moments are spins alone, and a site's is that within a sphere whose radius is about 0.4 of its atom's shortest bond.", "A label such as V1 counts that element's sites, in the structure's order.", "The values with spin–orbit coupling rest on a further run, with no atom moved and the spins started along c. All the others leave it out.", "Moments that are too large can reverse the polarisation's sign, as they do in iron.", "In our tests r²SCAN made most magnetic metals' net moments too large, a few by over half. A weak moment can be several times too large, and even a large one may not be real."], "caution": "Some of these results are doubtful; see the notes after them.", "structure": {"cell": {"a": 6.152}, "sites": [["Ta", "4a", 0, 0, 0], ["V", "4b", 0.5, 0.5, 0.5], ["V", "4c", 0.25, 0.25, 0.25], ["Ru", "4d", 0.75, 0.75, 0.75]], "relaxed_in": "r²SCAN", "starting_structure": "a calculated one from the Open Quantum Materials Database"}, "values": {"magnetic_order": "ferrimagnetic", "kind_of_order_is_decided_in_this_method": true, "net_moment_μB_per_formula_unit": 0.74, "magnetisation_T": 0.15, "site_moments_μB": {"V1": -0.71, "V2": 1.18, "Ru": 0.21}, "spin_polarisation_at_fermi_level_percent": -56, "with_spin_orbit": {"sizes_of_spin_moments_μB": {"V": {"from": 0.71, "to": 1.17}, "Ru": 0.21}, "net_spin_moment_μB_per_formula_unit": 0.72}, "without_it_on_the_same_k_points": {"sizes_of_spin_moments_μB": {"V": {"from": 0.71, "to": 1.18}, "Ru": 0.21}, "net_spin_moment_μB_per_formula_unit": 0.73}, "list_of_orders": [{"order": "the ground state's order (spins opposed in all of the V1–V2 pairs at 2.66 Å and none of the V2–V2 pairs at 4.35 Å)", "energy_meV_per_magnetic_atom": 0}, {"order": "spins opposed in 2/3 of the V2–V2 pairs at 4.35 Å (0.4 μB on only half of the V)", "energy_meV_per_magnetic_atom": 15.5}, {"order": "no moments", "energy_meV_per_magnetic_atom": 16.6}]}, "ground_state": {"method": "r²SCAN", "program": "dft", "energy_above_hull_meV_per_atom": 64}, "notes_on_the_results": {"notes": ["By their coarse meshes of k-points, the list's energies can be several meV off.", "The polarisation is averaged over about 0.1 eV, and is negative since it favours the minority spin.", "Spins are opposed in all of the V1–V2 pairs at 2.66 Å.", "This is the lowest state found from eight collinear starts. The list's distances and energies, per V, are from rougher runs with fewer k-points, on the structure relaxed from parallel spins. Some spins of a parallel start turned over by themselves, so there is no relaxed parallel state to compare with."]}}